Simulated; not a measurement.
{"formula": "RbF", "space_group": "Fm-3m", "property": "the electronic and static permittivities, Born charges and optical vibrations at Γ", "method": {"name": "the dielectric response, starting from the crystal as relaxed in PBEsol", "program": "our DFT code", "run_in": "PBEsol", "as_run": ["Our DFT code calculated the response to a field and the vibrations at Γ by perturbation theory in PBEsol, for the relaxed crystal."], "by_quantity": ["birefringence: PBEsol, of the electrons alone, at long wavelengths; in size", "refractive index: PBEsol, of the electrons alone, at long wavelengths"], "in_general": "Perturbation theory gives the electronic permittivity and, except in most magnets, the Born charges. Where it can't take the ground state's functional, another stands in. Harmonic vibrations give the ions' part. Against measurements, r²SCAN's electronic permittivity was typically 5% off (HSE06's 2%), at worst 31% high or 66% low, and the top frequency 3%. Across 120 crystals, r²SCAN's static permittivity was typically 4% off below 20, and 21% above. Our DFT code gives the electrons' response and force constants. A repeat uses VASP. Our own scripts take slopes where runs give only forces or Berry phases, impose symmetry and sum rules, find the modes, and apply Gonze and Lee's formulas."}, "notes": ["Our DFT code calculated the response to a field and the vibrations at Γ by perturbation theory in PBEsol, for the relaxed crystal."], "values": {"electronic_permittivity": 2.15, "static_permittivity": 7.0, "refractive_index": 1.465, "birefringence": 0, "lowest_optical_vibration_at_Γ_in_cm⁻¹": 147, "highest_vibration_at_Γ_without_the_longitudinal_shift_in_cm⁻¹": 147, "highest_vibration_at_Γ_with_the_longitudinal_shift_in_cm⁻¹": 265}, "structure": {"cell": {"a": 5.609}, "sites": [["Rb", "4a", 0, 0, 0], ["F", "4b", 0.5, 0.5, 0.5]], "relaxed_in": "PBEsol", "starting_structure": "a measured one from the Crystallography Open Database"}, "notes_on_the_results": {"notes": ["Electronic permittivity ε∞, with the ions held: 2.15. Well below the gap and above the vibrations, the mean gives a refractive index of 1.465.", "Born charges in e, as means over directions: Rb +1.21, F −1.21.", "Static permittivity, with the ions free and the cell held: 7.02. The ions' part comes from the vibration at 147 cm⁻¹, whose kinetic energy is 82% F and 18% Rb.", "Optical vibrations at Γ, without the longitudinal shift, in cm⁻¹: 147* (×3). Those marked * are infrared-active. With the field that a long polar wave brings, the highest frequency in any direction is 265 cm⁻¹."]}, "run_times": {"this_calculation": ["Our DFT code, PBEsol DFPT Γ-point phonons, permittivity and Born charges with their ground state (2 atoms, 6×6×6 k-mesh): 2 s on 4 vCPUs (Intel Xeon)."]}}